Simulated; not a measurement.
{"material": "ZrIr₂ on SiGe(001)", "family": "metallic compounds on silicon and germanium", "design": {"semiconductor": "SiGe", "face": "(001)", "contact": "ZrIr2"}, "name": "ZrIr₂ on SiGe(001)", "semiconductor": "SiGe", "semiconductor_face": "(001)", "contact": "ZrIr2", "contact_structure": "relaxed from COD 1522490", "contact_space_group": "Fd-3m", "spin": "none, so any magnetic order is left out", "terminating_element": null, "segregated_element": null, "method": "Periodic cells of alternating semiconductor and contact, each with two interfaces and its own orientation of the contact, which takes the strain. The learned potential PET-MAD chose each cell's endings and arrangement. Our DFT code then relaxed all but the semiconductor's middle in r²SCAN (PAW, 480 eV). A barrier joins r²SCAN's Fermi level to the bulk's HSE06 band edges through the electrostatic potential in that middle, with spin–orbit coupling in the valence edge. It and the interface energy are means of the cell's two interfaces. The interface energy is against the bulk semiconductor and the strained contact, whose strain energy is the learned potential's, at the chemical potentials given, which are in the middle of any range that is left free, and against the pure element for any added atoms. That with no reservoir has each cell at the potentials that favour it least, of those that the two crystals allow. A relaxation has settled once its forces are under 0.12 eV/Å and the next step promises under 0.03 eV, or once they are under 0.35 eV/Å and two steps have gained under 0.03 eV.", "check_against_measurements": {"summary": "This method failed its comparison with measurements on such contacts. Against published barriers of 12 compound contacts on Si and Ge, half of them sputtered nitrides and most with one reading, it was 0.30 eV off (root mean square). The difference between two contacts was 0.36 eV off, which is worse than the 0.26 eV of predicting none, and had the right sign in only 7 of 18 pairs that differ by 0.2 eV or more. Three of the nitrides, including the worst miss, had an amorphous layer at the interface, which the calculation lacks, but it fails without them too. SiGe and interface energies are unchecked. So these values are this method's, and aren't known to be a real contact's.", "properties": {}}, "notes": ["every interface is clean and at 0 K; the search lets the outer 3 to 4 Å of each crystal mix, which for a reactive metal can take up most or all of the contact, as that may be only 11 Å thick", "the search is short and can miss the lowest arrangement, and the barriers have no image lowering or band bending", "the k-mesh is shifted to leave out the zone's centre, so states at a band's very edge aren't sampled; a negative barrier means that the Fermi level lies in the band, and its size is rough", "VASP supplied the band edges' small steps from the k-mesh to the true extrema, and the spin–orbit shift", "SiGe is an ordered crystal, which stands for the alloy with equal parts"], "caution": "Some of these results are doubtful; see the notes after them.", "electron_barrier_eV": 0.5, "hole_barrier_eV": 0.54, "hse06_band_gap_eV": 1.03, "interface_energy_J_per_m2": 0.38, "interface_energy_with_no_reservoir_J_per_m2": 0.85, "values_are": "means over the cells", "cells_without_a_result": 0, "barrier_standard_error_eV": 0.11, "barrier_standard_error_is": "from the difference between a cell's two interfaces", "chemical_potentials_against_the_elements_eV": {"Si": 0.01, "Ge": 0.01, "Zr": -1.13, "Ir": -0.56}, "cells": [{"contact_face": "(311)", "contact_strains_percent": [6.2, -4.0], "area_angstrom2": 46.1, "formula": "Ge24Ir22Si28Zr14", "electron_barrier_eV": 0.51, "hole_barrier_eV": 0.52, "interface_energy_J_per_m2": 0.27, "rough_electron_barriers_at_the_semiconductors_upper_and_lower_faces_from_the_field_in_its_middle_eV": [0.68, 0.35], "depth_of_the_deepest_atom_whose_bonding_differs_from_the_bulks_angstrom": 4.4, "k_mesh": [6, 4, 1], "largest_force_eV_per_angstrom": 0.045, "relaxation_settled": true, "thickest_mixed_layer_angstrom": 2.6, "contact_atoms": 36, "contact_atoms_over_3.6_angstrom_from_the_semiconductors": 19, "structure_from_the_learned_potential": {"lattice_angstrom": [[3.921, 3.921, 0.0], [-7.841, 3.921, 0.0], [-0.73, -1.178, 36.5]], "species": ["Zr", "Ir", "Ir", "Ir", "Zr", "Ir", "Si", "Zr", "Ir", "Ir", "Zr", "Si", "Si", "Si", "Zr", "Ge", "Ge", "Ge", "Si", "Si", "Si", "Ge", "Ge", "Ge", "Si", "Si", "Si", "Ge", "Ge", "Ge", "Si", "Si", "Si", "Ge", "Ge", "Ge", "Si", "Si", "Si", "Ge", "Ge", "Ge", "Si", "Si", "Si", "Ge", "Ge", "Ge", "Si", "Si", "Si", "Ge", "Ge", "Ge", "Si", "Si", "Si", "Ge", "Ge", "Zr", "Ge", "Si", "Si", "Si", "Ir", "Zr", "Ir", "Ir", "Zr", "Ir", "Ir", "Zr", "Ir", "Ir", "Zr", "Ir", "Zr", "Ir", "Ir", "Ir", "Zr", "Ir", "Zr", "Ir", "Ir", "Ir", "Zr", "Ir"], "cartesian_positions_angstrom": [[-2.147, 2.807, -16.185], [0.834, 1.932, -15.537], [-1.029, 5.939, -15.732], [2.507, 4.139, -15.842], [-4.243, 5.128, -15.629], [0.339, 4.209, -14.15], [-1.971, 4.653, -13.957], [-6.504, 3.581, -13.954], [2.489, 2.729, -13.536], [-3.597, 2.965, -13.497], [-0.965, 1.819, -13.392], [-4.006, 5.062, -12.592], [1.072, 3.809, -11.924], [3.576, 3.806, -11.589], [-1.598, 4.355, -11.348], [-3.44, 2.175, -11.025], [0.024, 2.022, -10.439], [-3.859, 5.844, -10.207], [-1.765, 5.883, -9.049], [-1.937, 2.106, -9.075], [-5.897, 5.846, -9.007], [1.939, 3.967, -7.708], [-1.958, 3.977, -7.585], [-5.876, 3.906, -7.619], [-3.93, 3.928, -6.221], [-0.03, -0.007, -6.267], [0.02, 3.926, -6.242], [-3.921, 5.881, -4.852], [0.0, 1.96, -4.852], [-3.921, 1.96, -4.852], [-1.96, 1.96, -3.465], [-1.96, 5.881, -3.465], [1.96, 1.96, -3.465], [-1.96, 3.921, -2.079], [-5.881, 3.921, -2.079], [1.96, 3.921, -2.079], [0.0, 0.0, -0.693], [0.0, 3.921, -0.693], [-3.921, 3.921, -0.693], [0.0, 1.96, 0.693], [-3.921, 1.96, 0.693], [-3.921, 5.881, 0.693], [-1.96, 5.881, 2.079], [1.96, 1.96, 2.079], [-1.96, 1.96, 2.079], [-5.881, 3.921, 3.465], [1.96, 3.921, 3.465], [-1.96, 3.921, 3.465], [0.0, 3.921, 4.852], [-3.921, 3.921, 4.852], [0.0, 0.0, 4.852], [-3.994, 1.957, 6.195], [-3.877, 5.913, 6.226], [0.137, 1.925, 6.294], [-1.985, 1.825, 7.449], [-1.963, 5.96, 7.667], [-5.544, 5.728, 7.942], [-2.187, 3.82, 8.655], [1.847, 3.945, 9.066], [0.026, 1.92, 9.448], [-6.241, 3.354, 9.72], [-4.18, 4.75, 9.746], [-1.422, 4.027, 10.893], [3.261, 3.629, 11.104], [0.87, 3.766, 11.495], [-3.91, 2.59, 11.627], [-3.103, 5.756, 11.622], [-1.044, 1.827, 12.051], [-5.943, 5.029, 12.305], [-1.386, 4.205, 13.248], [-5.458, 2.778, 13.83], [3.334, 3.53, 13.949], [0.57, 2.806, 14.057], [-3.687, 4.888, 14.207], [-2.79, 1.773, 14.47], [-6.196, 4.738, 15.315], [-1.36, 4.226, 16.073], [1.703, 3.265, 16.381], [-4.271, 3.293, 16.227], [-0.613, 1.637, 16.268], [-3.498, 6.419, 16.688], [-3.018, 1.47, 17.548], [-5.979, 4.979, 18.148], [-3.002, 4.029, 18.449], [3.015, 4.284, 18.569], [-1.314, 6.263, 18.575], [-0.351, 3.139, 18.892], [-3.724, 6.169, 19.754]]}, "structure_relaxed_in_r2scan": {"lattice_angstrom": [[3.921, 3.921, 0.0], [-7.841, 3.921, 0.0], [-0.696, -1.143, 36.417]], "species": ["Zr", "Ir", "Ir", "Ir", "Zr", "Ir", "Si", "Zr", "Ir", "Ir", "Zr", "Si", "Si", "Si", "Zr", "Ge", "Ge", "Ge", "Si", "Si", "Si", "Ge", "Ge", "Ge", "Si", "Si", "Si", "Ge", "Ge", "Ge", "Si", "Si", "Si", "Ge", "Ge", "Ge", "Si", "Si", "Si", "Ge", "Ge", "Ge", "Si", "Si", "Si", "Ge", "Ge", "Ge", "Si", "Si", "Si", "Ge", "Ge", "Ge", "Si", "Si", "Si", "Ge", "Ge", "Zr", "Ge", "Si", "Si", "Si", "Ir", "Zr", "Ir", "Ir", "Zr", "Ir", "Ir", "Zr", "Ir", "Ir", "Zr", "Ir", "Zr", "Ir", "Ir", "Ir", "Zr", "Ir", "Zr", "Ir", "Ir", "Ir", "Zr", "Ir"], "cartesian_positions_angstrom": [[-2.184, 2.763, -16.127], [0.804, 1.9, -15.528], [-1.01, 5.958, -15.692], [2.492, 4.113, -15.777], [-4.237, 5.083, -15.574], [0.304, 4.187, -14.108], [-1.99, 4.653, -13.914], [-6.525, 3.524, -13.932], [2.439, 2.668, -13.48], [-3.554, 2.893, -13.397], [-0.885, 1.806, -13.368], [-4.047, 5.004, -12.583], [1.064, 3.82, -11.914], [3.556, 3.807, -11.589], [-1.612, 4.392, -11.32], [-3.458, 2.153, -10.965], [0.029, 2.052, -10.458], [-3.817, 5.882, -10.218], [-1.756, 5.862, -8.988], [-1.908, 2.106, -9.047], [-5.869, 5.844, -9.022], [1.943, 3.956, -7.707], [-1.972, 3.966, -7.558], [-5.872, 3.909, -7.626], [-3.936, 3.928, -6.21], [-0.02, -0.002, -6.268], [0.018, 3.92, -6.238], [-3.921, 5.881, -4.852], [0.0, 1.96, -4.852], [-3.921, 1.96, -4.852], [-1.96, 1.96, -3.465], [-1.96, 5.881, -3.465], [1.96, 1.96, -3.465], [-1.96, 3.921, -2.079], [-5.881, 3.921, -2.079], [1.96, 3.921, -2.079], [0.0, 0.0, -0.693], [0.0, 3.921, -0.693], [-3.921, 3.921, -0.693], [0.0, 1.96, 0.693], [-3.921, 1.96, 0.693], [-3.921, 5.881, 0.693], [-1.96, 5.881, 2.079], [1.96, 1.96, 2.079], [-1.96, 1.96, 2.079], [-5.881, 3.921, 3.465], [1.96, 3.921, 3.465], [-1.96, 3.921, 3.465], [0.0, 3.921, 4.852], [-3.921, 3.921, 4.852], [0.0, 0.0, 4.852], [-4.009, 1.966, 6.198], [-3.924, 5.897, 6.237], [0.129, 1.935, 6.291], [-1.996, 1.791, 7.399], [-1.981, 5.944, 7.634], [-5.459, 5.66, 8.069], [-2.088, 3.799, 8.63], [1.869, 3.931, 9.08], [0.041, 1.924, 9.346], [-6.132, 3.393, 9.692], [-4.02, 4.723, 9.749], [-1.314, 4.046, 10.872], [3.362, 3.674, 11.051], [0.975, 3.777, 11.473], [-3.826, 2.608, 11.633], [-3.031, 5.796, 11.608], [-0.971, 1.846, 12.033], [-5.902, 5.054, 12.31], [-1.326, 4.221, 13.258], [-5.39, 2.8, 13.815], [3.377, 3.547, 13.901], [0.642, 2.809, 14.026], [-3.643, 4.91, 14.192], [-2.736, 1.78, 14.423], [-6.185, 4.716, 15.315], [-1.355, 4.209, 16.032], [1.686, 3.254, 16.354], [-4.23, 3.313, 16.207], [-0.619, 1.608, 16.218], [-3.459, 6.442, 16.674], [-3.042, 1.443, 17.507], [-5.971, 5.008, 18.146], [-3.003, 4.009, 18.447], [3.014, 4.284, 18.514], [-1.323, 6.272, 18.509], [-0.336, 3.137, 18.864], [-3.717, 6.167, 19.729]]}}, {"contact_face": "(100)", "contact_strains_percent": [6.2, 6.2], "area_angstrom2": 61.5, "formula": "Ge32Ir28Si36Zr16", "electron_barrier_eV": 0.42, "hole_barrier_eV": 0.61, "interface_energy_J_per_m2": 0.19, "rough_electron_barriers_at_the_semiconductors_upper_and_lower_faces_from_the_field_in_its_middle_eV": [0.21, 0.63], "depth_of_the_deepest_atom_whose_bonding_differs_from_the_bulks_angstrom": 4.3, "k_mesh": [4, 4, 1], "largest_force_eV_per_angstrom": 0.108, "relaxation_settled": true, "thickest_mixed_layer_angstrom": 2.2, "contact_atoms": 44, "contact_atoms_over_3.6_angstrom_from_the_semiconductors": 21, "structure_from_the_learned_potential": {"lattice_angstrom": [[7.841, 0.0, 0.0], [0.0, 7.841, 0.0], [0.288, -0.871, 35.542]], "species": ["Ir", "Ir", "Zr", "Zr", "Ir", "Ir", "Ir", "Ir", "Zr", "Zr", "Ir", "Ir", "Si", "Si", "Si", "Si", "Ge", "Ge", "Ge", "Ge", "Si", "Si", "Si", "Si", "Ge", "Ge", "Ge", "Ge", "Si", "Si", "Si", "Si", "Ge", "Ge", "Ge", "Ge", "Si", "Si", "Si", "Si", "Ge", "Ge", "Ge", "Ge", "Si", "Si", "Si", "Si", "Ge", "Ge", "Ge", "Ge", "Si", "Si", "Si", "Si", "Ge", "Ge", "Ge", "Ge", "Si", "Si", "Si", "Si", "Ge", "Ge", "Ge", "Ge", "Si", "Si", "Si", "Si", "Ge", "Ge", "Ge", "Ge", "Zr", "Zr", "Si", "Si", "Ir", "Si", "Si", "Ir", "Zr", "Zr", "Ir", "Ir", "Ir", "Ir", "Zr", "Zr", "Ir", "Ir", "Ir", "Ir", "Zr", "Zr", "Ir", "Ir", "Ir", "Ir", "Zr", "Zr", "Ir", "Ir", "Ir", "Ir", "Zr", "Zr", "Ir", "Ir"], "cartesian_positions_angstrom": [[0.358, 2.946, -15.428], [4.26, 6.854, -15.431], [3.363, 4.146, -14.879], [7.29, 0.226, -14.877], [0.411, 5.353, -14.039], [4.327, 1.43, -14.048], [2.407, 7.283, -13.494], [6.329, 3.364, -13.499], [1.449, 2.069, -13.138], [5.369, 5.987, -13.138], [2.542, 4.703, -12.381], [6.458, 0.786, -12.386], [0.359, 7.092, -12.334], [4.283, 3.167, -12.34], [4.013, 0.21, -11.882], [0.093, 4.129, -11.879], [7.788, 1.972, -10.56], [3.87, 5.894, -10.559], [3.935, 1.966, -10.28], [0.016, 5.886, -10.278], [1.888, 1.941, -9.068], [5.81, 5.863, -9.067], [5.935, 1.979, -9.008], [2.017, 5.899, -9.007], [5.88, 7.825, -7.654], [1.958, 3.904, -7.654], [1.963, 0.018, -7.621], [5.885, 3.939, -7.622], [3.914, 3.912, -6.248], [3.929, 0.011, -6.245], [0.007, 3.931, -6.244], [-0.007, -0.008, -6.247], [3.921, 5.881, -4.852], [3.921, 1.96, -4.852], [0.0, 5.881, -4.852], [0.0, 1.96, -4.852], [5.881, 1.96, -3.465], [5.881, 5.881, -3.465], [1.96, 1.96, -3.465], [1.96, 5.881, -3.465], [5.881, 3.921, -2.079], [5.881, 0.0, -2.079], [1.96, 3.921, -2.079], [1.96, 0.0, -2.079], [0.0, 0.0, -0.693], [0.0, 3.921, -0.693], [3.921, 0.0, -0.693], [3.921, 3.921, -0.693], [0.0, 1.96, 0.693], [0.0, 5.881, 0.693], [3.921, 1.96, 0.693], [3.921, 5.881, 0.693], [1.96, 5.881, 2.079], [1.96, 1.96, 2.079], [5.881, 5.881, 2.079], [5.881, 1.96, 2.079], [1.96, 0.0, 3.465], [1.96, 3.921, 3.465], [5.881, 0.0, 3.465], [5.881, 3.921, 3.465], [3.921, 3.921, 4.852], [3.921, 0.0, 4.852], [7.841, 3.921, 4.852], [7.841, 0.0, 4.852], [3.976, 5.879, 6.184], [3.913, 1.96, 6.283], [7.852, 5.881, 6.197], [7.805, 1.952, 6.282], [2.017, 5.86, 7.528], [1.932, 2.035, 7.655], [5.881, 5.921, 7.627], [5.845, 1.869, 7.726], [5.727, 3.844, 9.076], [1.851, 0.163, 9.1], [5.651, -0.004, 9.279], [1.801, 3.743, 9.363], [0.081, 5.94, 9.306], [3.783, 5.777, 9.504], [7.266, 3.881, 10.955], [3.451, 0.224, 10.957], [2.918, 2.57, 11.322], [0.521, 0.35, 11.386], [4.488, 4.225, 11.57], [6.63, 6.629, 11.426], [1.63, 5.233, 12.121], [5.655, 1.422, 12.206], [4.15, 6.397, 12.544], [0.356, 2.453, 12.546], [6.216, 4.424, 13.105], [2.207, 0.454, 13.083], [3.484, 3.1, 13.978], [7.558, 7.053, 13.999], [4.599, 0.492, 14.459], [0.726, 4.375, 14.483], [2.688, 6.367, 14.85], [6.642, 2.407, 14.826], [5.235, 5.418, 15.538], [1.344, 1.47, 15.597], [6.493, 0.108, 16.274], [2.597, 4.05, 16.298], [0.688, 6.032, 16.61], [4.636, 2.128, 16.593], [7.391, 3.507, 17.272], [3.518, 7.405, 17.293], [0.635, 0.501, 18.015], [4.583, 4.422, 18.006], [6.514, 6.346, 18.347], [2.617, 2.401, 18.339], [1.779, 5.272, 19.027], [5.713, 1.37, 19.027], [2.592, 0.083, 19.81], [6.527, 4.02, 19.812]]}, "structure_relaxed_in_r2scan": {"lattice_angstrom": [[7.841, 0.0, 0.0], [0.0, 7.841, 0.0], [0.266, -0.919, 35.504]], "species": ["Ir", "Ir", "Zr", "Zr", "Ir", "Ir", "Ir", "Ir", "Zr", "Zr", "Ir", "Ir", "Si", "Si", "Si", "Si", "Ge", "Ge", "Ge", "Ge", "Si", "Si", "Si", "Si", "Ge", "Ge", "Ge", "Ge", "Si", "Si", "Si", "Si", "Ge", "Ge", "Ge", "Ge", "Si", "Si", "Si", "Si", "Ge", "Ge", "Ge", "Ge", "Si", "Si", "Si", "Si", "Ge", "Ge", "Ge", "Ge", "Si", "Si", "Si", "Si", "Ge", "Ge", "Ge", "Ge", "Si", "Si", "Si", "Si", "Ge", "Ge", "Ge", "Ge", "Si", "Si", "Si", "Si", "Ge", "Ge", "Ge", "Ge", "Zr", "Zr", "Si", "Si", "Ir", "Si", "Si", "Ir", "Zr", "Zr", "Ir", "Ir", "Ir", "Ir", "Zr", "Zr", "Ir", "Ir", "Ir", "Ir", "Zr", "Zr", "Ir", "Ir", "Ir", "Ir", "Zr", "Zr", "Ir", "Ir", "Ir", "Ir", "Zr", "Zr", "Ir", "Ir"], "cartesian_positions_angstrom": [[0.428, 2.991, -15.33], [4.342, 6.909, -15.344], [3.33, 4.067, -14.873], [7.251, 0.128, -14.883], [0.391, 5.412, -14.072], [4.299, 1.494, -14.086], [2.354, 7.302, -13.46], [6.267, 3.395, -13.46], [1.443, 2.056, -13.087], [5.363, 5.981, -13.08], [2.503, 4.763, -12.375], [6.422, 0.845, -12.393], [0.302, 7.111, -12.279], [4.223, 3.184, -12.28], [3.977, 0.261, -11.926], [0.055, 4.177, -11.92], [7.768, 1.989, -10.585], [3.853, 5.915, -10.58], [3.931, 1.961, -10.257], [0.013, 5.884, -10.258], [1.873, 1.926, -9.072], [5.798, 5.848, -9.068], [5.938, 1.972, -9.004], [2.02, 5.892, -9.004], [5.884, 7.818, -7.659], [1.963, 3.896, -7.661], [1.961, 0.008, -7.62], [5.882, 3.929, -7.619], [3.914, 3.905, -6.247], [3.931, 0.014, -6.249], [0.011, 3.934, -6.249], [-0.006, -0.015, -6.246], [3.921, 5.881, -4.852], [3.921, 1.96, -4.852], [0.0, 5.881, -4.852], [0.0, 1.96, -4.852], [5.881, 1.96, -3.465], [5.881, 5.881, -3.465], [1.96, 1.96, -3.465], [1.96, 5.881, -3.465], [5.881, 3.921, -2.079], [5.881, 0.0, -2.079], [1.96, 3.921, -2.079], [1.96, 0.0, -2.079], [0.0, 0.0, -0.693], [0.0, 3.921, -0.693], [3.921, 0.0, -0.693], [3.921, 3.921, -0.693], [0.0, 1.96, 0.693], [0.0, 5.881, 0.693], [3.921, 1.96, 0.693], [3.921, 5.881, 0.693], [1.96, 5.881, 2.079], [1.96, 1.96, 2.079], [5.881, 5.881, 2.079], [5.881, 1.96, 2.079], [1.96, 0.0, 3.465], [1.96, 3.921, 3.465], [5.881, 0.0, 3.465], [5.881, 3.921, 3.465], [3.921, 3.921, 4.852], [3.921, 0.0, 4.852], [7.841, 3.921, 4.852], [7.841, 0.0, 4.852], [4.015, 5.885, 6.194], [3.917, 1.961, 6.286], [7.884, 5.877, 6.197], [7.812, 1.963, 6.283], [2.04, 5.617, 7.474], [1.931, 2.056, 7.665], [5.914, 5.966, 7.653], [5.857, 1.943, 7.728], [5.679, 3.914, 9.105], [1.866, 0.25, 9.213], [5.659, 0.04, 9.24], [1.838, 3.796, 9.341], [0.146, 6.016, 9.293], [3.757, 5.91, 9.549], [7.207, 3.965, 10.97], [3.421, 0.26, 11.06], [2.822, 2.535, 11.357], [0.532, 0.4, 11.419], [4.421, 4.214, 11.526], [6.635, 6.647, 11.415], [1.62, 5.172, 12.126], [5.67, 1.403, 12.203], [4.135, 6.406, 12.541], [0.328, 2.506, 12.558], [6.151, 4.424, 13.107], [2.136, 0.44, 13.198], [3.5, 2.974, 13.98], [7.524, 6.921, 13.984], [4.594, 0.483, 14.44], [0.65, 4.414, 14.514], [2.706, 6.328, 14.909], [6.574, 2.455, 14.878], [5.152, 5.358, 15.548], [1.195, 1.454, 15.588], [6.458, 0.05, 16.217], [2.543, 3.946, 16.242], [0.756, 6.125, 16.635], [4.658, 2.183, 16.611], [7.454, 3.608, 17.29], [3.56, 7.501, 17.286], [0.423, 0.443, 18.138], [4.374, 4.343, 18.12], [6.354, 6.173, 18.158], [2.459, 2.244, 18.197], [1.912, 5.346, 19.031], [5.824, 1.448, 19.042], [2.542, 0.072, 19.782], [6.484, 4.021, 19.791]]}}, {"contact_face": "(111)", "contact_strains_percent": [6.2, 2.2], "area_angstrom2": 76.9, "formula": "Ge38Ir41Si39Zr25", "electron_barrier_eV": 0.56, "hole_barrier_eV": 0.47, "interface_energy_J_per_m2": 0.67, "rough_electron_barriers_at_the_semiconductors_upper_and_lower_faces_from_the_field_in_its_middle_eV": [0.78, 0.34], "depth_of_the_deepest_atom_whose_bonding_differs_from_the_bulks_angstrom": 5.5, "k_mesh": [6, 2, 1], "largest_force_eV_per_angstrom": 0.058, "relaxation_settled": true, "thickest_mixed_layer_angstrom": 2.6, "contact_atoms": 66, "contact_atoms_over_3.6_angstrom_from_the_semiconductors": 42, "structure_from_the_learned_potential": {"lattice_angstrom": [[3.921, 3.921, 0.0], [-11.762, 7.841, 0.0], [2.086, 0.788, 35.729]], "species": ["Ir", "Ir", "Ir", "Ir", "Ir", "Ir", "Ir", "Ir", "Ir", "Zr", "Zr", "Zr", "Ir", "Ir", "Ir", "Zr", "Zr", "Zr", "Si", "Si", "Ir", "Si", "Ge", "Ge", "Ge", "Si", "Zr", "Si", "Ge", "Ge", "Ge", "Ge", "Ge", "Si", "Si", "Si", "Si", "Si", "Ge", "Ge", "Ge", "Ge", "Ge", "Si", "Si", "Si", "Si", "Si", "Ge", "Ge", "Ge", "Ge", "Ge", "Si", "Si", "Si", "Si", "Si", "Ge", "Ge", "Ge", "Ge", "Ge", "Si", "Si", "Si", "Si", "Si", "Ge", "Ge", "Ge", "Ge", "Ge", "Si", "Si", "Si", "Si", "Si", "Si", "Ge", "Ge", "Ge", "Ge", "Ge", "Si", "Si", "Si", "Ge", "Si", "Zr", "Ir", "Ge", "Ge", "Ge", "Si", "Si", "Ge", "Si", "Zr", "Zr", "Ir", "Ir", "Ir", "Si", "Zr", "Zr", "Zr", "Ir", "Ir", "Ir", "Ir", "Ir", "Ir", "Ir", "Ir", "Ir", "Zr", "Zr", "Zr", "Ir", "Ir", "Ir", "Zr", "Zr", "Zr", "Ir", "Ir", "Ir", "Ir", "Ir", "Ir", "Ir", "Ir", "Ir", "Zr", "Zr", "Zr", "Ir", "Ir", "Ir", "Zr", "Zr", "Zr"], "cartesian_positions_angstrom": [[-1.153, 6.853, -14.046], [-6.182, 8.211, -13.756], [0.264, 1.654, -13.764], [-6.005, 5.478, -13.815], [-7.287, 10.71, -13.672], [-0.753, 4.162, -13.693], [-8.415, 6.574, -13.566], [1.995, 3.858, -13.594], [-3.262, 5.05, -13.673], [-9.042, 8.968, -12.346], [-3.713, 7.667, -12.407], [-2.525, 2.353, -12.438], [-1.591, 5.844, -11.661], [-6.579, 6.769, -11.455], [-0.302, 0.311, -11.392], [-6.004, 9.829, -11.388], [-4.582, 4.58, -11.387], [0.415, 3.324, -11.298], [-10.33, 8.565, -9.923], [-4.94, 7.108, -9.844], [-2.094, 3.75, -9.94], [-1.545, 1.466, -9.759], [-7.315, 5.122, -9.728], [-8.706, 10.382, -9.708], [-0.017, 5.85, -9.774], [-2.764, 6.022, -9.558], [-7.755, 7.831, -9.286], [-5.758, 9.736, -8.654], [-2.053, 7.719, -7.869], [2.048, 3.963, -7.793], [-9.96, 7.9, -7.518], [-5.718, 7.648, -7.473], [-2.0, 3.995, -7.58], [-0.115, 0.011, -6.188], [-3.782, 7.82, -6.194], [-7.86, 7.848, -6.259], [0.053, 3.935, -6.328], [-4.013, 3.915, -6.31], [0.0, 1.96, -4.852], [-7.841, 5.881, -4.852], [-7.841, 9.802, -4.852], [0.0, 5.881, -4.852], [-3.921, 5.881, -4.852], [-5.881, 9.802, -3.465], [-1.96, 5.881, -3.465], [-5.881, 5.881, -3.465], [1.96, 1.96, -3.465], [-1.96, 1.96, -3.465], [-9.802, 7.841, -2.079], [-5.881, 3.921, -2.079], [-5.881, 7.841, -2.079], [1.96, 3.921, -2.079], [-1.96, 3.921, -2.079], [-3.921, 7.841, -0.693], [0.0, 3.921, -0.693], [-3.921, 3.921, -0.693], [-7.841, 7.841, -0.693], [0.0, 0.0, -0.693], [-7.841, 5.881, 0.693], [0.0, 5.881, 0.693], [-3.921, 5.881, 0.693], [-7.841, 9.802, 0.693], [0.0, 1.96, 0.693], [-1.96, 5.881, 2.079], [1.96, 1.96, 2.079], [-1.96, 1.96, 2.079], [-5.881, 5.881, 2.079], [-5.881, 9.802, 2.079], [-5.881, 3.921, 3.465], [1.96, 3.921, 3.465], [-1.96, 3.921, 3.465], [-5.881, 7.841, 3.465], [-9.802, 7.841, 3.465], [0.0, 3.921, 4.852], [-7.841, 7.841, 4.852], [0.0, 0.0, 4.852], [-3.921, 3.921, 4.852], [-3.921, 7.841, 4.852], [-5.711, 8.923, 7.418], [-0.068, 5.909, 6.32], [-7.772, 9.77, 6.28], [-0.026, 1.982, 6.3], [-3.783, 5.908, 6.298], [-7.828, 5.875, 6.125], [-9.744, 9.563, 7.627], [-2.031, 2.202, 7.738], [-5.911, 6.511, 7.342], [-10.501, 7.359, 8.301], [-1.972, 6.288, 7.938], [-4.628, 4.822, 9.244], [-8.996, 5.661, 9.63], [-1.882, 4.163, 9.236], [-6.519, 7.37, 9.567], [2.04, 2.884, 9.772], [-8.815, 7.974, 10.025], [-0.027, 0.673, 10.067], [-3.196, 7.883, 9.852], [-2.429, 1.423, 9.949], [-7.093, 9.821, 11.373], [-0.368, 3.239, 11.353], [-3.407, 3.177, 11.245], [-10.04, 9.125, 11.631], [-4.935, 7.154, 11.379], [-5.355, 4.707, 11.861], [-2.525, 5.68, 12.169], [-7.854, 6.584, 12.28], [2.611, 4.176, 12.483], [-4.892, 6.075, 13.824], [0.152, 4.78, 13.516], [-10.242, 7.306, 13.636], [-4.657, 3.319, 13.798], [-6.042, 8.488, 13.573], [0.461, 1.941, 13.879], [-8.564, 9.502, 13.871], [-3.278, 8.214, 13.435], [-2.008, 3.008, 13.7], [2.584, 3.954, 15.443], [-7.855, 6.715, 15.376], [-2.547, 5.422, 15.276], [-6.711, 9.846, 15.793], [-5.947, 4.668, 15.725], [-0.326, 3.533, 15.757], [-10.127, 8.809, 16.328], [-4.826, 7.556, 16.252], [-3.504, 2.372, 16.233], [-7.363, 8.057, 17.684], [-1.959, 6.802, 17.64], [-0.792, 1.558, 17.658], [-8.34, 10.546, 17.818], [-7.043, 5.319, 17.984], [-1.832, 4.042, 17.826], [-9.521, 6.328, 18.114], [-4.27, 5.158, 17.797], [0.93, 3.709, 18.04], [-10.059, 8.79, 19.489], [-4.828, 7.484, 19.415], [-3.547, 2.214, 19.354], [-7.657, 6.899, 19.995], [-2.516, 5.591, 19.84], [-1.114, 0.267, 19.932], [-7.04, 9.715, 20.353], [-5.732, 4.475, 20.266], [-0.597, 3.153, 20.255]]}, "structure_relaxed_in_r2scan": {"lattice_angstrom": [[3.921, 3.921, 0.0], [-11.762, 7.841, 0.0], [2.057, 0.739, 35.671]], "species": ["Ir", "Ir", "Ir", "Ir", "Ir", "Ir", "Ir", "Ir", "Ir", "Zr", "Zr", "Zr", "Ir", "Ir", "Ir", "Zr", "Zr", "Zr", "Si", "Si", "Ir", "Si", "Ge", "Ge", "Ge", "Si", "Zr", "Si", "Ge", "Ge", "Ge", "Ge", "Ge", "Si", "Si", "Si", "Si", "Si", "Ge", "Ge", "Ge", "Ge", "Ge", "Si", "Si", "Si", "Si", "Si", "Ge", "Ge", "Ge", "Ge", "Ge", "Si", "Si", "Si", "Si", "Si", "Ge", "Ge", "Ge", "Ge", "Ge", "Si", "Si", "Si", "Si", "Si", "Ge", "Ge", "Ge", "Ge", "Ge", "Si", "Si", "Si", "Si", "Si", "Si", "Ge", "Ge", "Ge", "Ge", "Ge", "Si", "Si", "Si", "Ge", "Si", "Zr", "Ir", "Ge", "Ge", "Ge", "Si", "Si", "Ge", "Si", "Zr", "Zr", "Ir", "Ir", "Ir", "Si", "Zr", "Zr", "Zr", "Ir", "Ir", "Ir", "Ir", "Ir", "Ir", "Ir", "Ir", "Ir", "Zr", "Zr", "Zr", "Ir", "Ir", "Ir", "Zr", "Zr", "Zr", "Ir", "Ir", "Ir", "Ir", "Ir", "Ir", "Ir", "Ir", "Ir", "Zr", "Zr", "Zr", "Ir", "Ir", "Ir", "Zr", "Zr", "Zr"], "cartesian_positions_angstrom": [[-1.083, 6.91, -14.024], [-6.2, 8.23, -13.751], [0.223, 1.684, -13.751], [-6.019, 5.488, -13.759], [-7.306, 10.727, -13.667], [-0.785, 4.173, -13.697], [-8.429, 6.59, -13.53], [1.977, 3.848, -13.555], [-3.252, 5.133, -13.696], [-9.012, 8.971, -12.302], [-3.718, 7.691, -12.421], [-2.482, 2.364, -12.399], [-1.604, 5.897, -11.651], [-6.608, 6.84, -11.439], [-0.28, 0.326, -11.357], [-6.021, 9.861, -11.391], [-4.56, 4.613, -11.398], [0.419, 3.358, -11.259], [-10.314, 8.551, -9.902], [-4.954, 7.095, -9.834], [-2.06, 3.77, -9.96], [-1.546, 1.492, -9.744], [-7.346, 5.126, -9.7], [-8.75, 10.403, -9.667], [-0.03, 5.907, -9.756], [-2.791, 6.016, -9.547], [-7.774, 7.853, -9.238], [-5.737, 9.711, -8.67], [-2.043, 7.706, -7.87], [2.017, 4.008, -7.787], [-9.961, 7.851, -7.507], [-5.722, 7.622, -7.474], [-1.987, 4.043, -7.596], [-0.13, 0.01, -6.185], [-3.785, 7.822, -6.191], [-7.876, 7.851, -6.234], [0.04, 3.921, -6.317], [-3.994, 3.913, -6.311], [0.0, 1.96, -4.852], [-7.841, 5.881, -4.852], [-7.841, 9.802, -4.852], [0.0, 5.881, -4.852], [-3.921, 5.881, -4.852], [-5.881, 9.802, -3.465], [-1.96, 5.881, -3.465], [-5.881, 5.881, -3.465], [1.96, 1.96, -3.465], [-1.96, 1.96, -3.465], [-9.802, 7.841, -2.079], [-5.881, 3.921, -2.079], [-5.881, 7.841, -2.079], [1.96, 3.921, -2.079], [-1.96, 3.921, -2.079], [-3.921, 7.841, -0.693], [0.0, 3.921, -0.693], [-3.921, 3.921, -0.693], [-7.841, 7.841, -0.693], [0.0, 0.0, -0.693], [-7.841, 5.881, 0.693], [0.0, 5.881, 0.693], [-3.921, 5.881, 0.693], [-7.841, 9.802, 0.693], [0.0, 1.96, 0.693], [-1.96, 5.881, 2.079], [1.96, 1.96, 2.079], [-1.96, 1.96, 2.079], [-5.881, 5.881, 2.079], [-5.881, 9.802, 2.079], [-5.881, 3.921, 3.465], [1.96, 3.921, 3.465], [-1.96, 3.921, 3.465], [-5.881, 7.841, 3.465], [-9.802, 7.841, 3.465], [0.0, 3.921, 4.852], [-7.841, 7.841, 4.852], [0.0, 0.0, 4.852], [-3.921, 3.921, 4.852], [-3.921, 7.841, 4.852], [-5.736, 8.954, 7.411], [-0.049, 5.899, 6.299], [-7.763, 9.761, 6.257], [-0.024, 1.98, 6.301], [-3.758, 5.911, 6.317], [-7.823, 5.879, 6.137], [-9.735, 9.594, 7.629], [-2.022, 2.237, 7.727], [-5.903, 6.58, 7.321], [-10.52, 7.425, 8.296], [-1.896, 6.33, 7.922], [-4.651, 4.849, 9.242], [-9.038, 5.707, 9.632], [-1.819, 4.211, 9.181], [-6.551, 7.4, 9.562], [2.062, 2.91, 9.779], [-8.851, 8.001, 10.058], [0.009, 0.754, 10.048], [-3.232, 7.945, 9.932], [-2.415, 1.466, 9.939], [-7.11, 9.834, 11.394], [-0.353, 3.321, 11.348], [-3.38, 3.288, 11.15], [-10.048, 9.182, 11.682], [-5.004, 7.168, 11.393], [-5.375, 4.75, 11.868], [-2.53, 5.712, 12.191], [-7.851, 6.615, 12.28], [2.612, 4.233, 12.452], [-4.908, 6.097, 13.85], [0.181, 4.801, 13.522], [-10.295, 7.315, 13.628], [-4.652, 3.338, 13.762], [-6.067, 8.503, 13.617], [0.421, 1.949, 13.922], [-8.584, 9.504, 13.907], [-3.299, 8.241, 13.413], [-2.0, 3.062, 13.678], [2.562, 3.908, 15.418], [-7.851, 6.769, 15.332], [-2.523, 5.532, 15.275], [-6.678, 9.881, 15.805], [-5.98, 4.622, 15.732], [-0.361, 3.619, 15.751], [-10.169, 8.771, 16.312], [-4.828, 7.582, 16.232], [-3.435, 2.423, 16.189], [-7.473, 8.072, 17.675], [-1.863, 6.824, 17.67], [-0.837, 1.568, 17.655], [-8.348, 10.551, 17.79], [-7.022, 5.334, 17.963], [-1.826, 4.049, 17.855], [-9.523, 6.212, 18.117], [-4.236, 5.182, 17.699], [0.932, 3.666, 17.996], [-10.037, 8.813, 19.479], [-4.855, 7.517, 19.442], [-3.523, 2.156, 19.333], [-7.648, 6.929, 19.954], [-2.603, 5.64, 19.796], [-1.103, 0.249, 19.898], [-7.018, 9.75, 20.366], [-5.716, 4.445, 20.225], [-0.598, 3.109, 20.277]]}}], "notes_on_the_results": {"notes": ["in all of its cells the two crystals have mixed, so the interface isn't abrupt: the barrier there is that of the mixed layer found, and not of the contact's own crystal and face, and the interface energy includes the heat of that reaction, as far as this thin cell and short search let it go", "the search could add or remove atoms at the chemical potentials given, as if from a reservoir, and the interface energy includes what that gained; had the two crystals been their only source, with pure elements left over, the same cells would give 0.85 J/m², or less if those elements reacted in turn"]}, "run_times": ["structure search with the learned potential PET-MAD, 3 runs (88 to 143 atoms): 330 to 769 s each on 16 vCPUs (AMD EPYC, Intel Xeon).", "r²SCAN relaxation in our DFT code, 3 runs (88 to 143 atoms): 139 to 314 s each on 16 vCPUs (AMD EPYC).", "r²SCAN single point in our DFT code (88 atoms): 320 s on 16 vCPUs (AMD EPYC).", "r²SCAN single point in our DFT code, 2 runs (112 to 143 atoms): 122 to 160 s each on 16 vCPUs (AMD EPYC)."]}